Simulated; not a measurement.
{"formula": "Y3ZnIn3", "space_group": "C2/m", "property": "plasma frequency and Fermi velocity", "method": {"name": "r²SCAN", "program": "The DFT code and BoltzTraP2 26.3.1", "known_error": "In our tests on 28 metals, its plasma frequencies missed the measured ones by 13% in the median and were mostly too high, most of all in the magnets Fe and FeSn, at 1.7 and 2.6 times the measured."}, "notes": ["BoltzTraP2 interpolated the bands from 3322 irreducible k-points. The sums over the Fermi surface are at 300 K, without spin–orbit coupling. The plasma frequency is Drude's, unscreened. All electrons are taken to have one mean free path λ, which isn't calculated. Correlations that make electrons heavier are left out.", "These are the figures of the magnetic order that is given, and can change much with that order."], "caution": "The crystal's structure or ground state is in some doubt; see the notes after the results.", "structure": {"cell": {"a": 11.215, "b": 4.566, "c": 14.951, "beta": 109.47}, "sites": [["Y", "4i", 0.0356, 0, 0.3825], ["Y", "4i", 0.0993, 0, 0.92], ["Y", "4i", 0.239, 0, 0.2256], ["Zn", "4i", 0.2578, 0, 0.6126], ["In", "4i", 0.3617, 0, 0.4555], ["In", "4i", 0.3805, 0, 0.9249], ["In", "4i", 0.4727, 0, 0.7647]], "relaxed_in": "r²SCAN", "starting_structure": "a calculated one from the Alexandria database"}, "values": {"plasma_frequency_eV": 2.45, "rms_fermi_velocity_1e5_m_per_s": 3.59, "resistivity_times_mean_free_path_1e-16_ohm_m2": 31.3, "lowest_plasma_frequency_eV": 2.17, "highest_plasma_frequency_eV": 2.78, "resistivity_times_mean_free_path_along_best_axis_1e-16_ohm_m2": 25.7, "resistivity_times_mean_free_path_along_worst_axis_1e-16_ohm_m2": 38.0, "spin_polarisation_of_current_percent": 22}, "ground_state": {"method": "r²SCAN", "program": "dft", "energy_above_hull_meV_per_atom": 27, "magnetic_order": "ferromagnetic"}, "notes_on_the_results": {"notes": ["The plasma frequency is 2.78 eV along b, 2.37 at 12° from [10−1] and 2.17 at 6° from [101], with a root mean square of 2.45.", "The resistivity times λ is 25.7 × 10⁻¹⁶ Ω m² along b, 32.7 at 3° from [10−1] and 38.0 at 14° from [101], with a harmonic mean of 31.3.", "The mean plasma frequency is 1.92 eV for the majority spin and 1.53 eV for the minority spin, which add in squares. In these sums the two spins have 0.30 and 0.16 states per eV and atom, with root-mean-square velocities of 3.50 and 3.74 × 10⁵ m/s. With one relaxation time, the current's spin polarisation is 22%, in favour of the majority spin.", "The remaining notes are on the crystal's structure and ground state.", "DFT often gives a metal weak moments that the real one lacks, so this one's may not be real."]}, "run_times": {"this_property": ["r²SCAN single point with band energies, 13 runs (14 atoms, 288 k-points, spin-polarised): from 64 s (bands at 69 k-points) to 2.3 min (bands at 831 k-points) on 16 vCPUs (AMD EPYC), summing to 25 min.", "BoltzTraP2, band interpolation and Boltzmann transport, 4 runs (14 atoms, 21 bands): from 3 s (69 irreducible k-points) to 13 s (1,256 irreducible k-points) on 4 vCPUs (AMD EPYC), summing to 25 s.", "BoltzTraP2, band interpolation and Boltzmann transport (14 atoms, 21 bands, 3,322 irreducible k-points): 40 s on 32 vCPUs (AMD EPYC).", "Together these used 7.0 vCPU-hours."]}}